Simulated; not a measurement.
{"formula": "Sr4Se3", "space_group": "R-3m", "property": "optical response and colour of a metal", "method": {"name": "r²SCAN+rVV10", "program": "dft", "known_error": "In our tests on 21 metals, its reflectance near 633 nm missed the measured one by 4 percentage points in the median, but by 19 to 28 in copper, TiN and AuAl₂, and in an earlier test by 38 in VN."}, "notes": ["The spectrum is that of independent particles, without local fields or spin–orbit coupling. The free electrons' damping isn't calculated, but taken as 0.1 eV. The transitions between bands are smeared by 0.1 eV, and their lifetimes, which would smooth peaks and dips, are left out.", "A reflectance is a flat surface's at normal incidence, and the colour is that of its mirror reflection in daylight. They and ε are means over polarisations. The film is free-standing and has that mean ε, and the sunlight is AM1.5G. The sphere is far smaller than the wavelength, and a value for a range is a mean over photon energy. The dip is the lowest clear local minimum from 390 to 750 nm, and its place is only rough.", "Local fields would change ε most for light polarised perpendicular to its layers."], "caution": "Some of these results are doubtful; see the notes after them.", "structure": {"cell": {"a": 4.385, "c": 43.295}, "sites": [["Sr", "6c", 0, 0, 0.1259], ["Sr", "6c", 0, 0, 0.375], ["Se", "3a", 0, 0, 0], ["Se", "6c", 0, 0, 0.2495]], "relaxed_in": "r²SCAN+rVV10", "starting_structure": "a calculated one from the Alexandria database"}, "values": {"unscreened_plasma_energy_of_free_electrons_eV": null, "polarisation_of_plasmon_and_onset": "none, as they are those of the mean ε", "lowest_plasmon_eV": null, "interband_onset_eV": null, "reflectance_percent": {"450 nm": 11, "550 nm": 18, "633 nm": 13, "650 nm": 13}, "permittivity_at_633_nm": {"ε1": 4.4, "ε2": 1.8}, "dip_in_reflectance": {"wavelength_nm": 470, "reflectance_percent": 9}, "interband_ε2": {"0.5 eV": 20, "0.75 eV": 6.3, "1 eV": 2.7, "1.25 eV": 2.0, "1.5 eV": 1.7, "2 eV": 2.0, "3 eV": 0.3, "5 eV": 4.7}, "colour_CIELAB": {"L*": 48, "a*": -12, "b*": 13, "C*": 18}, "sunlight_absorbed_by_an_opaque_piece_percent": 79, "daylight_through_a_10_nm_film_percent": 76, "width_of_hyperbolic_range_eV": 0.0, "absorption_of_a_small_sphere_in_water_um2_per_um3": {"400 to 700 nm": 5.4, "700 to 1350 nm": 11}, "mean_interband_ε2_from_800_to_2500_nm": 5.1}, "ground_state": {"method": "r²SCAN+rVV10", "program": "dft", "energy_above_hull_meV_per_atom": 45, "magnetic_order": "none"}, "notes_on_the_results": {"notes": ["In this method it is a semimetal, whose few free carriers depend on how the Fermi level is smeared. Their plasma energy comes out about 1.1 eV (1.3 across c and 0.5 along c), which is too rough to count as a value, and the plasmon gets none either.", "Up to 8 eV, the mean ε₂ of the transitions between bands has local peaks of 21 at 0.4 eV, 3.4 at 2.2 eV and 5.3 at 5.4 eV. It is already over 1 at 0.3 eV, the lowest energy that is looked at, so no onset is given. But it falls under 1 higher up. Counting only energies below 5 eV, it stays there longest from 2.49 eV, and that stretch ends at 3.23 eV.", "At 633 nm, by axis, ε is 2.8 + 0.56i across c and 7.6 + 4.4i along c. Depending on the polarisation, it reflects 7% across c and 26% along c, a contrast of 19 points.", "Between 0.5 and 5 eV, a small sphere of it in water absorbs with its most prominent peak at 1.01 eV, where its cross-section for each volume is 21 μm² per μm³ and ε is −2.5 + 3.1i for the polarisation that absorbs most. By 5 eV that cross-section has risen further, to 28. The sphere's plasmon needs ε₁ near −3.5 and a small ε₂.", "From 0.46 eV to 1.25 eV, ε₁ is negative for one polarisation and positive for another, and that is the widest of several such stretches. But to count as hyperbolic it has to be larger in size than ε₂ in both, and no such range is 0.05 eV wide. Within that stretch it comes nearest at 0.84 eV, where ε is −5.6 + 5.8i across c and 5.7 + 2.5i along c."]}, "run_times": {"this_property": ["r²SCAN+rVV10 single point with independent-particle optics (7 atoms, 256 k-points, 129 bands, k·p interpolation between the k-points): 51 s on 4 vCPUs (Intel Xeon)."]}}